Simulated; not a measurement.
{"formula": "Ta3Nb4Mo4", "space_group": "C2/m", "property": "plasma frequency and Fermi velocity", "method": {"name": "r²SCAN", "program": "The DFT code and BoltzTraP2 26.3.1", "known_error": "In our tests on 28 metals, its plasma frequencies missed the measured ones by 13% in the median and were mostly too high, most of all in the magnets Fe and FeSn, at 1.7 and 2.6 times the measured."}, "caution": "Some of these results are doubtful; see the notes after them.", "values": {"plasma_frequency_eV": null, "rms_fermi_velocity_1e5_m_per_s": null, "resistivity_times_mean_free_path_1e-16_ohm_m2": null}, "structure": {"cell": {"a": 28.771, "b": 4.544, "c": 2.871, "beta": 93.34}, "sites": [["Ta", "2a", 0, 0, 0], ["Ta", "4i", 0.3622, 0, 0.925], ["Nb", "4i", 0.1836, 0, 0.4661], ["Nb", "4i", 0.4533, 0, 0.616], ["Mo", "4i", 0.0921, 0, 0.7215], ["Mo", "4i", 0.2723, 0, 0.182]], "relaxed_in": "r²SCAN", "starting_structure": "a calculated one from the Alexandria database"}, "ground_state": {"method": "r²SCAN", "program": "dft", "energy_above_hull_meV_per_atom": 60, "magnetic_order": "none"}, "notes_on_the_results": {"notes": ["The sums over the Fermi surface are at 300 K, without spin–orbit coupling. The plasma frequency is Drude's, unscreened. All electrons are taken to have one mean free path λ, which isn't calculated. Correlations that make electrons heavier are left out. The figures below failed a check, so they are only a guide, and aren't given as values.", "The plasma frequency is 6.47 eV at 10° from the normal to the ab plane, 5.83 along b and 5.47 at 10° from a, with a root mean square of 5.94. The root-mean-square velocity is 5.13 × 10⁵ m/s. On their own k-mesh, these sums have 0.87 states per eV and atom at the Fermi level.", "The resistivity times λ is 6.89 × 10⁻¹⁶ Ω m² at 8° from the normal to the ab plane, 8.29 along b and 9.17 at 8° from a, with a harmonic mean of 8.00.", "These figures fail our check of the slopes at some points, where the interpolated ones are about 7% too shallow."]}, "run_times": {"this_property": ["r²SCAN single point with band energies, 27 runs (11 atoms, 240 k-points): from 22 s (bands at 117 k-points) to 83 s (bands at 1,177 k-points) on 16 vCPUs (Intel Xeon), summing to 22 min.", "BoltzTraP2, band interpolation and Boltzmann transport, 4 runs (11 atoms, 13 bands): from 6 s (117 irreducible k-points) to 30 s (2,269 irreducible k-points) on 4 vCPUs (Intel Xeon), summing to 59 s.", "BoltzTraP2, band interpolation and Boltzmann transport, 2 runs (11 atoms, 13 bands): 3.8 min (6,401 irreducible k-points) and 7.4 min (12,940 irreducible k-points) on 32 vCPUs (AMD EPYC).", "Together these used 12 vCPU-hours."]}}